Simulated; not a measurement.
{"material": "amorphous SiO₂/largely crystalline HfO₂ with an oxide layer of 75% Al and 25% Ge", "family": "dipole layers between amorphous silica and largely crystalline hafnia", "design": {"dopant": "Ge", "codopant": "Al", "share": 75}, "added_cations_1e14_per_cm2": {"Al": 5.44, "Ge": 1.81}, "method": "Learned potentials made this structure. NEP89 quenched the two films, and PET-MAD relaxed them, and then, with every mass set to 25 u, melted the middle of the stack at 5000 K, held it at 3200 K for 4.5 ps, cooled it to 1400 K in 9 ps and then to 100 K, and relaxed it. r²SCAN at 500 eV (PAW, Γ point, dipole correction) then relaxed it for up to 12 steps, towards 0.12 eV/Å. Atoms tagged 0 stayed where the potentials put them, and those tagged 2 moved as one body. The undoped stacks' and crystalline oxides' values were calculated beforehand in the DFT code, with the same PAW files. A threshold shift is the vacuum step of a blank, which is the same stack with a layer of HfO₂, less this stack's.", "check_against_measurements": "This method missed its check: for six elements, differences between mean shifts were 0.32 V off, where 0.25 was allowed and predicting no change gives 0.44. That supports a large change's direction, and not its size. The other quantities are unchecked. Measured with Al alone, in other stacks: +40 mV for each 10¹⁴/cm² (Suarez-Segovia et al., IEEE Electron Device Letters), and +0.12 V for 0.56 nm of its oxide (Zheng et al., IEEE Transactions on Electron Devices, 2022). No measured shift was compared for Ge.", "limits": "There is no silicon channel, gate metal or fixed charge, and the layer was put at the interface by hand. The potentials have no explicit long-range electrostatics. PET-MAD's energies favour large dipoles more than r²SCAN's do, so it probably exaggerates differences between layers. The slab's free faces can set its gap. The melt's height is fixed by an assumed volume for each oxide, which the added thickness mostly repeats.", "note": "This is one small glass. Its step scatters from glass to glass by 0.6 to 1.2 V, depending on the layer, so only the mean of many is a prediction. A state's shares are as the DFT code divides it among the atoms, and another division would give other shares.", "zero_of_the_shifts": "The blank only adds HfO₂ to HfO₂, which should shift nothing, yet its vacuum step lies 0.26 ± 0.05 V from that of the stack with no layer, for an unknown cause. So the zero of these shifts is unsure by about that much, and those from the blank were mostly more negative than the measured ones.", "threshold_shift_of_all_cells_V": {"mean": 0.224, "standard_error": 0.083, "cells": 125, "mean_from_the_stack_with_no_layer": 0.476}, "r2SCAN": {"vacuum_step_hafnia_less_silica_eV": -3.747, "slab_gap_eV": 2.123, "highest_filled_state_shares": {"O": 0.95, "Si": 0.03, "Hf": 0.0, "Al": 0.02, "Ge": 0.0}, "lowest_empty_state_shares": {"O": 0.4, "Si": 0.0, "Hf": 0.6, "Al": 0.0, "Ge": 0.0}, "threshold_shift_V": 2.072, "largest_force_left_eV_per_angstrom": 0.059, "dopants": {"Al": {"effective_coordination_number": 4.1, "oxygen_bond_angstrom": 1.789, "share_of_its_oxygens_on_Si": 0.55, "share_of_its_oxygens_on_Hf": 0.36}, "Ge": {"effective_coordination_number": 4.33, "oxygen_bond_angstrom": 1.798, "share_of_its_oxygens_on_Si": 0.33, "share_of_its_oxygens_on_Hf": 0.56}}, "Si_O_Si_bridges": 41, "oxygens_on_one_Si": 14, "O_O_bonds": 0}, "structure_from_the_learned_potentials": {"cell_angstrom": [10.5, 10.5, 29.0], "elements": "O O O Si O O O Si Si Si O O O O Si O O O O O O O O O O Si Si O O O Si Si O Si O O Si O O O Si Si Si O Si O O Si O O O O O O O O Si O Si O O Si Si O Si O Si Si O Si O O O Hf O O Hf O O Hf O O O Hf O O Hf Hf Hf O O Hf Hf O O O Hf Hf O O O O O O O Hf O Hf Hf Hf O O O O O O O Hf O O Hf O O Hf O Hf O O O Hf Hf O Hf O O O O O O O O Hf Hf O O Al O O Al O O O Al Al Ge O O O O Al Ge O O Al O", "tags": "100111011010110110000010100110101110001000001010011100100010110000110111221221111112122221112211212222122111121212221111221121111111212112222121111111111111111111111", "positions_angstrom": [[8.6, 9.884, 11.907], [8.244, 7.063, 5.248], [1.873, 1.411, 7.067], [2.459, 6.066, 14.329], [4.743, 7.145, 11.192], [2.397, 6.426, 10.281], [1.326, 9.439, 7.336], [8.21, 5.624, 11.259], [10.15, 2.675, 9.73], [7.905, 9.722, 8.544], [7.719, 4.189, 11.766], [9.821, 8.393, 6.526], [9.688, 5.87, 11.915], [1.889, 2.962, 12.786], [4.308, 3.884, 6.456], [2.89, 1.006, 11.483], [5.922, 3.277, 9.975], [9.495, 9.501, 8.873], [7.973, 9.884, 5.333], [5.726, 4.216, 5.733], [7.394, 2.097, 5.6], [3.8, 10.243, 7.562], [9.836, 1.057, 13.486], [7.485, 3.846, 7.65], [7.785, 5.892, 9.661], [7.238, 3.66, 6.037], [0.405, 1.994, 6.817], [1.171, 2.758, 10.248], [7.379, 5.331, 18.441], [1.698, 5.361, 7.803], [5.956, 7.49, 12.229], [2.68, 9.256, 8.184], [3.513, 3.591, 10.749], [2.183, 10.068, 11.217], [9.448, 1.68, 10.832], [7.784, 0.582, 7.663], [1.443, 4.853, 6.273], [3.001, 4.612, 5.762], [5.923, 2.844, 13.111], [8.394, 4.509, 5.258], [8.338, 4.94, 8.508], [3.43, 1.327, 7.457], [1.965, 6.646, 8.742], [0.536, 7.417, 8.799], [7.062, 10.1, 11.394], [4.382, 4.26, 8.06], [9.395, 4.08, 9.492], [0.031, 8.687, 7.929], [7.431, 8.528, 7.505], [2.332, 9.746, 9.658], [2.732, 8.7, 11.914], [7.824, 2.228, 15.132], [0.649, 3.451, 6.18], [0.347, 5.81, 5.469], [6.985, 9.628, 9.831], [4.195, 2.248, 6.369], [9.213, 5.822, 5.784], [9.158, 5.789, 7.411], [6.411, 2.778, 14.581], [9.852, 1.128, 5.936], [6.742, 1.129, 11.474], [2.385, 2.567, 11.308], [8.248, 0.815, 6.109], [3.086, 7.684, 8.124], [8.273, 8.459, 6.09], [10.147, 2.132, 8.212], [3.165, 7.166, 11.503], [4.451, 3.312, 9.421], [3.798, 1.894, 8.929], [9.756, 0.495, 11.929], [10.426, 7.636, 14.339], [7.387, 6.905, 11.839], [9.121, 1.162, 21.476], [5.198, 9.999, 22.177], [9.732, 7.604, 17.318], [3.924, 2.856, 23.374], [5.397, 6.319, 21.864], [4.905, 0.789, 17.879], [9.486, 8.028, 21.22], [3.645, 4.256, 19.303], [2.154, 4.87, 17.99], [9.806, 6.136, 19.675], [10.169, 9.895, 15.977], [2.817, 7.882, 23.121], [0.529, 2.782, 15.44], [1.029, 4.532, 21.681], [5.291, 2.786, 21.834], [7.751, 1.119, 23.012], [0.36, 6.528, 21.664], [7.41, 10.492, 17.197], [7.832, 2.318, 18.937], [6.853, 0.602, 18.973], [2.577, 4.535, 22.984], [3.378, 9.836, 23.569], [8.98, 3.925, 21.148], [7.2, 7.064, 20.772], [10.459, 2.73, 21.941], [1.235, 2.959, 17.472], [5.996, 8.267, 22.666], [6.846, 6.107, 23.362], [3.783, 4.439, 21.338], [6.312, 4.505, 21.457], [3.075, 2.475, 16.544], [8.711, 9.64, 22.974], [1.123, 8.477, 22.211], [0.743, 6.304, 18.274], [7.87, 9.756, 19.998], [3.692, 0.946, 19.436], [8.632, 4.092, 19.144], [7.972, 7.741, 22.536], [0.928, 5.332, 14.274], [9.12, 2.789, 23.494], [0.643, 10.254, 11.627], [1.446, 2.865, 23.546], [1.548, 6.29, 23.425], [1.101, 0.873, 22.006], [10.279, 9.412, 19.39], [8.529, 7.972, 19.34], [5.134, 2.08, 15.454], [4.544, 6.2, 19.618], [10.208, 9.969, 21.413], [3.851, 7.909, 21.463], [0.184, 1.298, 17.579], [6.421, 8.948, 16.367], [6.135, 0.176, 23.752], [5.802, 6.346, 17.962], [4.93, 9.824, 20.013], [2.301, 2.552, 19.232], [6.919, 8.049, 18.169], [3.336, 8.155, 19.43], [9.574, 1.321, 15.356], [1.781, 6.824, 19.98], [7.883, 4.433, 22.859], [4.379, 8.051, 17.685], [6.414, 1.058, 21.448], [1.864, 7.983, 17.682], [10.214, 4.24, 17.914], [6.645, 2.872, 23.342], [9.276, 6.165, 22.872], [3.801, 1.06, 21.498], [4.002, 6.147, 23.383], [0.816, 9.848, 17.741], [2.676, 1.255, 23.145], [4.897, 2.697, 19.744], [2.33, 9.971, 19.318], [1.494, 3.638, 14.249], [2.548, 10.26, 16.581], [2.819, 7.239, 15.312], [6.695, 5.953, 14.677], [2.826, 6.261, 12.807], [6.12, 6.842, 16.094], [5.601, 6.785, 13.624], [6.634, 2.854, 11.499], [3.291, 8.582, 16.327], [4.338, 3.715, 15.972], [4.715, 4.532, 17.503], [3.083, 4.531, 14.904], [8.396, 5.736, 14.548], [4.7, 9.685, 15.612], [4.073, 0.778, 16.294], [9.493, 8.265, 15.603], [6.099, 9.119, 12.263], [5.985, 4.301, 15.213], [9.811, 6.13, 13.621], [7.887, 8.681, 15.113]]}, "structure_after_r2SCAN": {"cell_angstrom": [10.5, 10.5, 29.0], "elements": "O O O Si O O O Si Si Si O O O O Si O O O O O O O O O O Si Si O O O Si Si O Si O O Si O O O Si Si Si O Si O O Si O O O O O O O O Si O Si O O Si Si O Si O Si Si O Si O O O Hf O O Hf O O Hf O O O Hf O O Hf Hf Hf O O Hf Hf O O O Hf Hf O O O O O O O Hf O Hf Hf Hf O O O O O O O Hf O O Hf O O Hf O Hf O O O Hf Hf O Hf O O O O O O O O Hf Hf O O Al O O Al O O O Al Al Ge O O O O Al Ge O O Al O", "tags": "100111011010110110000010100110101110001000001010011100100010110000110111221221111112122221112211212222122111121212221111221121111111212112222121111111111111111111111", "positions_angstrom": [[8.536, 9.95, 11.955], [8.244, 7.063, 5.248], [1.873, 1.411, 7.067], [2.132, 6.443, 14.296], [4.588, 7.329, 11.121], [2.315, 6.458, 10.306], [1.326, 9.439, 7.336], [8.029, 5.734, 11.262], [10.103, 2.703, 9.703], [7.905, 9.722, 8.544], [7.576, 4.312, 11.852], [9.821, 8.393, 6.526], [9.453, 6.06, 11.995], [1.817, 3.194, 12.803], [4.308, 3.884, 6.456], [2.804, 1.127, 11.541], [5.881, 3.284, 9.989], [9.495, 9.501, 8.873], [7.973, 9.884, 5.333], [5.726, 4.216, 5.733], [7.394, 2.097, 5.6], [3.8, 10.243, 7.562], [9.645, 1.336, 13.392], [7.485, 3.846, 7.65], [7.72, 5.894, 9.643], [7.238, 3.66, 6.037], [0.405, 1.994, 6.817], [1.089, 2.81, 10.303], [6.692, 5.766, 18.43], [1.698, 5.361, 7.803], [5.784, 7.684, 12.157], [2.68, 9.256, 8.184], [3.454, 3.662, 10.709], [2.097, 10.201, 11.191], [9.33, 1.713, 10.746], [7.784, 0.582, 7.663], [1.443, 4.853, 6.273], [3.001, 4.612, 5.762], [5.543, 3.102, 13.064], [8.394, 4.509, 5.258], [8.338, 4.94, 8.508], [3.43, 1.327, 7.457], [1.965, 6.646, 8.742], [0.536, 7.417, 8.799], [7.014, 10.247, 11.413], [4.382, 4.26, 8.06], [9.377, 4.12, 9.509], [0.031, 8.687, 7.929], [7.431, 8.528, 7.505], [2.307, 9.826, 9.648], [2.584, 8.826, 11.92], [7.388, 2.52, 15.065], [0.649, 3.451, 6.18], [0.347, 5.81, 5.469], [6.99, 9.796, 9.847], [4.195, 2.248, 6.369], [9.213, 5.822, 5.784], [9.158, 5.789, 7.411], [5.956, 3.088, 14.558], [9.852, 1.128, 5.936], [6.752, 1.274, 11.682], [2.318, 2.694, 11.339], [8.248, 0.815, 6.109], [3.086, 7.684, 8.124], [8.273, 8.459, 6.09], [10.147, 2.132, 8.212], [3.027, 7.308, 11.482], [4.419, 3.32, 9.411], [3.798, 1.894, 8.929], [9.648, 0.609, 11.894], [9.957, 8.046, 14.368], [7.174, 7.03, 11.76], [8.365, 1.69, 21.432], [4.441, 10.527, 22.132], [9.098, 8.115, 17.301], [3.167, 3.384, 23.33], [4.64, 6.848, 21.82], [4.219, 1.276, 17.871], [8.748, 8.555, 21.187], [2.95, 4.759, 19.247], [1.515, 5.392, 17.905], [9.092, 6.644, 19.636], [9.54, 10.324, 15.904], [2.061, 8.41, 23.076], [0.093, 3.287, 15.274], [0.273, 5.06, 21.637], [4.534, 3.314, 21.79], [6.994, 1.648, 22.968], [-0.397, 7.056, 21.62], [6.679, 10.864, 17.216], [7.159, 2.781, 18.866], [6.137, 1.077, 18.932], [1.82, 5.063, 22.939], [2.622, 10.365, 23.525], [8.222, 4.434, 21.094], [6.459, 7.579, 20.742], [9.702, 3.258, 21.897], [0.64, 3.484, 17.314], [5.24, 8.796, 22.622], [6.089, 6.635, 23.317], [3.027, 4.967, 21.294], [5.555, 5.033, 21.413], [2.543, 2.909, 16.509], [7.955, 10.168, 22.93], [0.366, 9.005, 22.167], [0.053, 6.776, 18.238], [7.14, 10.242, 20.012], [2.96, 1.453, 19.38], [7.967, 4.547, 19.068], [7.216, 8.269, 22.491], [0.602, 5.744, 14.183], [8.363, 3.317, 23.449], [0.563, 10.407, 11.637], [0.69, 3.393, 23.502], [0.791, 6.819, 23.381], [0.345, 1.401, 21.961], [9.564, 9.985, 19.343], [7.844, 8.497, 19.301], [4.65, 2.452, 15.453], [3.839, 6.702, 19.593], [9.452, 10.498, 21.368], [3.094, 8.437, 21.418], [-0.368, 1.787, 17.391], [5.796, 9.331, 16.288], [5.378, 0.704, 23.708], [5.133, 6.805, 17.954], [4.208, 10.339, 19.99], [1.602, 3.066, 19.14], [6.268, 8.473, 18.123], [2.641, 8.644, 19.365], [9.206, 1.75, 15.186], [1.062, 7.328, 19.938], [7.127, 4.961, 22.815], [3.733, 8.518, 17.653], [5.658, 1.586, 21.403], [1.214, 8.445, 17.619], [9.59, 4.715, 17.885], [5.888, 3.4, 23.298], [8.519, 6.693, 22.827], [3.044, 1.588, 21.454], [3.246, 6.676, 23.339], [0.145, 10.303, 17.677], [1.92, 1.784, 23.1], [4.174, 3.197, 19.718], [1.628, 10.454, 19.264], [1.177, 4.036, 14.092], [1.915, 10.705, 16.547], [2.357, 7.668, 15.251], [6.316, 6.287, 14.754], [2.682, 6.461, 12.824], [5.518, 7.198, 16.074], [5.364, 7.055, 13.565], [6.491, 2.98, 11.564], [2.659, 9.042, 16.279], [3.895, 4.078, 15.972], [4.123, 4.959, 17.496], [2.696, 4.928, 14.916], [8.041, 6.18, 14.689], [4.08, 10.123, 15.588], [3.452, 1.212, 16.248], [8.899, 8.668, 15.534], [5.969, 9.297, 12.213], [5.589, 4.619, 15.226], [9.44, 6.496, 13.66], [7.288, 9.063, 15.07]]}, "run_times": ["melt and quench of 2 cells with the learned potential PET-MAD, 64 runs (165 atoms): 2,256 to 6,742 s each on 4 vCPUs (AMD EPYC, Intel Xeon).", "r²SCAN relaxation, 128 runs (165 atoms): 96 to 715 s each on 16 vCPUs (AMD EPYC, Intel Xeon).", "HSE06 single point, 4 runs (165 atoms): 383 to 537 s each on 16 vCPUs (AMD EPYC)."]}